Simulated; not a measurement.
{"formula": "Cs5SbS4Br2", "space_group": "Amm2", "property": "spin–orbit splittings at the band edges", "method": {"name": "r²SCAN with spin–orbit coupling", "program": "dft", "known_error": "In our tests on 11 semiconductors with no atom heavier than tellurium, r²SCAN's split-off energies were typically 5% under the measured ones (in Carrier and Wei, arXiv:cond-mat/0403409), while its gaps are usually too narrow, and its spin splittings have had only one test against measurement (Sakano et al., arXiv:1205.3005)."}, "notes": ["The bands, and so the gap, were made self-consistent with spin–orbit coupling, with no atom moved.", "Coordinates of k are in the reciprocal axes of the conventional cell.", "The remaining notes are on the crystal's structure and ground state.", "The gap in r²SCAN+rVV10 is typically 20 to 30% too narrow, by our tests."], "values": {"r²SCAN_gap_without_the_coupling_eV": 2.84, "r²SCAN_gap_with_the_coupling_eV": 2.84, "valence_top_at": "near k = (0.04, 1, 0)", "conduction_bottom_at": "near k = (0.04, 1, 0)", "valence_spin_splitting_meV": 1, "valence_spin_splitting_coefficient_α_eV_Å": "under 0.05", "conduction_spin_splitting_meV": 1, "conduction_spin_splitting_coefficient_α_eV_Å": "under 0.05"}, "structure": {"cell": {"a": 10.574, "b": 11.447, "c": 8.297}, "sites": [["Cs", "2a", 0, 0, 0], ["Cs", "8f", 0.2683, 0.1871, 0.4687], ["Sb", "2b", 0.5, 0, 0.9445], ["S", "4c", 0.3179, 0, 0.1063], ["S", "4e", 0.5, 0.1627, 0.7735], ["Br", "4d", 0, 0.2322, 0.7229]], "relaxed_in": "r²SCAN+rVV10", "starting_structure": "a calculated one from the Alexandria database"}, "ground_state": {"method": "r²SCAN+rVV10", "program": "dft", "energy_above_hull_meV_per_atom": 74, "magnetic_order": "none"}, "notes_on_the_results": {"notes": ["Without the coupling, neither edge is a threefold level that lies clear of the other bands, so no split-off energy is given.", "Spins at the valence edge: the band's two branches lie 1.2 meV apart. The edge lies 0.025 Å⁻¹ from the zone-boundary point k = (0, 1, 0), where time reversal makes them meet, and under 1 meV higher than the band there. Near that point they have no splitting that is linear in k, or one with a coefficient under 0.05 eV Å. The fit gives about 0.025, which is too small to be resolved here.", "Spins at the conduction edge: the band's two branches lie 1.1 meV apart. The edge lies 0.025 Å⁻¹ from the zone-boundary point k = (0, 1, 0), where time reversal makes them meet, and under 1 meV lower than the band there. Near that point they have no splitting that is linear in k, or one with a coefficient under 0.05 eV Å. The fit gives about 0.022, which is too small to be resolved here."]}, "run_times": {"this_property": ["r²SCAN single point, 2 runs (12 atoms): 14 s (24 k-points) and 44 s (96 k-points) on 4 vCPUs (Intel Xeon).", "r²SCAN single point with band energies (12 atoms, 24 k-points, bands at 42 k-points): 14 s on 16 vCPUs (Intel Xeon).", "r²SCAN single point with band energies (12 atoms, 24 k-points, bands at 19 k-points): 27 s on 4 vCPUs (Intel Xeon).", "r²SCAN+SOC single point with band energies (12 atoms, 24 k-points, with a search for the band edges over many further k-points): 97 s on 16 vCPUs (Intel Xeon).", "Together these used 35 vCPU-minutes."]}}